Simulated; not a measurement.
{"formula": "WCo2Ni", "space_group": "I4/mmm", "property": "optical response and colour of a metal", "method": {"name": "r²SCAN", "program": "dft", "known_error": "In our tests on 21 metals, its reflectance near 633 nm missed the measured one by 4 percentage points in the median, but by 19 to 28 in copper, TiN and AuAl₂, and in an earlier test by 38 in VN."}, "notes": ["The spectrum is that of independent particles, without local fields or spin–orbit coupling. The free electrons' damping isn't calculated, but taken as 0.1 eV. The transitions between bands are smeared by 0.1 eV, and their lifetimes, which would smooth peaks and dips, are left out.", "A reflectance is a flat surface's at normal incidence, and the colour is that of its mirror reflection in daylight. They and ε are means over polarisations. The film is free-standing and has that mean ε, and the sunlight is AM1.5G. The sphere is far smaller than the wavelength, and a value for a range is a mean over photon energy.", "These are the figures of the magnetic order that is given, and can change much with that order. The plasma energy and colour can be far off if the moments are false.", "The lowest plasmon is taken as the first energy at which ε₁ rises through zero with an ε₂ under 2, or under 5 if that zero is sharp. The strongest peak of energy loss can lie far higher. Over 8 eV ε₁ often grazes zero, so the plasmon can be many eV wide, and another zero could have counted. Its energy hasn't been tested against measurement.", "The remaining notes are on the crystal's structure and ground state.", "r²SCAN puts the magnetic metals Cr, Fe and Co too low in energy beside many of their compounds, so one that has been made can seem unstable, most of all where that element is among its competing phases.", "r²SCAN can give a metal moments that are too large, or that the real one lacks, and can choose the wrong order."], "values": {"unscreened_plasma_energy_of_free_electrons_eV": 3.86, "least_unscreened_plasma_energy_over_polarisations_eV": 3.6, "polarisation_of_plasmon_and_onset": "along c", "lowest_plasmon_eV": 9.94, "interband_onset_eV": null, "reflectance_percent": {"450 nm": 62, "550 nm": 58, "633 nm": 55, "650 nm": 55}, "permittivity_at_633_nm": {"ε1": 17, "ε2": 29}, "interband_ε2": {"0.5 eV": 74, "0.75 eV": 51, "1 eV": 49, "1.25 eV": 33, "1.5 eV": 25, "2 eV": 30, "3 eV": 37, "5 eV": 9.3}, "colour_CIELAB": {"L*": 81, "a*": 0, "b*": -4, "C*": 4}, "sunlight_absorbed_by_an_opaque_piece_percent": 40, "daylight_through_a_10_nm_film_percent": 12, "width_of_hyperbolic_range_eV": 0.0, "absorption_of_a_small_sphere_in_water_um2_per_um3": {"400 to 700 nm": 6.4, "700 to 1350 nm": 3.9}, "mean_interband_ε2_from_800_to_2500_nm": 43}, "structure": {"cell": {"a": 3.66, "c": 6.975}, "sites": [["W", "2a", 0, 0, 0], ["Co", "4d", 0, 0.5, 0.25], ["Ni", "2b", 0, 0, 0.5]], "relaxed_in": "r²SCAN", "starting_structure": "a calculated one from the Alexandria database"}, "ground_state": {"method": "r²SCAN", "program": "dft", "energy_above_hull_meV_per_atom": 126, "magnetic_order": "antiferromagnetic"}, "notes_on_the_results": {"notes": ["The free electrons' plasma energy is 3.86 eV (3.6 across c and 4.3 along c). The plasmon is given for light polarised along c, where the crystal conducts best. That polarisation's ε₁ first rises through zero at 0.80 eV, but with an ε₂ of 32 that is too damped to count as a plasmon. The lowest zero that is sharp, or has little loss, is the plasmon at 9.94 eV.", "Up to 8 eV, the mean ε₂ of the transitions between bands has local peaks of 84 at 0.4 eV and 38 at 2.7 eV. For light polarised along c, the ε₂ of the transitions between bands is already over 1 at 0.3 eV, the lowest energy that is looked at, so no onset is given. A clear window, in which it stays under 1 just above the plasmon, is looked for only where the plasmon lies under 5 eV.", "At 633 nm, depending on the polarisation, it reflects 57% across c and 52% along c, a contrast of 5 points.", "The absorption of a small sphere of it in water has no strong, clear peak between 0.5 and 5 eV, but rises to 47 μm² per μm³ by 5 eV. The sphere's plasmon needs ε₁ near −3.5 and a small ε₂.", "From 0.36 eV to 0.79 eV, ε₁ is negative for one polarisation and positive for another, and that is the widest of several such stretches. But to count as hyperbolic it has to be larger in size than ε₂ in both, and no such range is 0.05 eV wide. Within that stretch it comes nearest at 0.67 eV, where ε is 14 + 66i across c and −25 + 45i along c."]}, "run_times": {"this_property": ["r²SCAN single point with independent-particle optics (4 atoms, 4,500 k-points, 2,250-point k-mesh for the optics, 70 bands, k·p interpolation between the k-points, spin-polarised): 2.1 min on 4 vCPUs (AMD EPYC)."]}}